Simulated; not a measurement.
{"formula": "NaUI4Cl2", "space_group": "C2", "property": "magnetic ground state among collinear orders", "method": {"name": "r²SCAN+U (U = 1 eV on uranium)", "program": "dft", "known_error": "On oxides and halides of Ce and uranium we have tested it on only two measured magnets, which are too few to give its error."}, "notes": ["The moments are spins alone, and a site's is that within a sphere whose radius is about 0.4 of its atom's shortest bond.", "A label such as I1 counts that element's sites, in the structure's order.", "The values with spin–orbit coupling rest on a further run, with no atom moved and the spins started along c. All the others leave it out. A small change in an actinide's spin doesn't show that the coupling matters little.", "The moments on uranium are the spins alone, without the orbital moment, which opposes the spin and is usually as large or larger. The real moments on uranium, and their order, may be quite different, or they may vanish.", "In our tests on UO₂, CeO₂ and CeF₃, the gap in r²SCAN+U was about 1 to 3 eV too narrow (against the measured gaps in Chen and Kaltsoyannis, J. Phys. Chem. C 126, 11426, 2022; Lukens et al., Chemical Science, 2023; and Itoh et al., Journal of Luminescence, 2009).", "With spin–orbit coupling a gap in r²SCAN+U is usually too narrow, so it needn't be nearer the real one than the gap without."], "caution": "Some of these results are doubtful; see the notes after them.", "structure": {"cell": {"a": 7.584, "b": 12.308, "c": 7.458, "beta": 112.79}, "sites": [["Na", "2a", 0, 0, 0], ["U", "2b", 0, 0.217, 0.5], ["I", "4c", 0.2353, 0.209, 0.268], ["I", "4c", 0.2495, 0.0464, 0.7497], ["Cl", "4c", 0.2162, 0.3611, 0.721]], "relaxed_in": "r²SCAN+U (U = 1 eV on uranium)", "starting_structure": "a calculated one, made by putting other elements into a structure from the Materials Project or the Crystallography Open Database and relaxing it with the learned potential PET-OMat"}, "values": {"magnetic_order": "antiferromagnetic", "kind_of_order_is_decided_in_this_method": true, "net_moment_μB_per_formula_unit": 0.0, "site_moments_μB": {"U": [1.35, -1.35], "I1": [0.08, -0.08], "I2": [0.07, -0.07], "Cl": [0.04, -0.04]}, "with_spin_orbit": {"sizes_of_spin_moments_μB": {"U": 1.22}}, "without_it_on_the_same_k_points": {"sizes_of_spin_moments_μB": {"U": 1.35}}, "list_of_orders": [{"order": "the ground state's order (spins opposed in all of the U–U pairs at 7.23 Å and all at 7.46 Å)", "energy_meV_per_magnetic_atom": -1.9}, {"order": "spins opposed in half of the U–U pairs at 7.23 Å and none at 7.46 Å", "energy_meV_per_magnetic_atom": -1.8}, {"order": "spins opposed in none of the U–U pairs at 7.23 Å and all at 7.46 Å", "energy_meV_per_magnetic_atom": -1.6}, {"order": "spins opposed in half of the U–U pairs at 7.23 Å and all at 7.46 Å", "energy_meV_per_magnetic_atom": -0.9}, {"order": "parallel spins", "energy_meV_per_magnetic_atom": 0}]}, "ground_state": {"method": "r²SCAN+U", "program": "dft", "energy_above_hull_meV_per_atom": 56}, "notes_on_the_results": {"notes": ["By their coarse meshes of k-points, the list's energies can be several meV off.", "Spins are opposed in all of the U–U pairs at 7.23 Å and in all at 7.46 Å. With its spins parallel, the net moment is 1.00 μB per formula unit, which counts the spin outside the spheres too. The spins lie 7.2 Å or more apart and hardly couple, so they would be paramagnetic at all but the lowest temperatures.", "This is the lowest state found from seven collinear starts. The list's distances and energies, per U, are from rougher runs with fewer k-points, on the structure relaxed from parallel spins. With the full k-points, and relaxed only where that promised a gain, this state lies 2.0 meV per U below parallel spins. Relaxing this order promised next to no gain, so its structure is the one to which the parallel start relaxed. The list leaves out further states, from −0.5 up.", "The electrons with a U may settle in several states, and this is the lowest that a search found in this cell."]}}